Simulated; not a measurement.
{"series": "Loss of a proton from Fe(II) with 1 × malonate, at a net charge of q", "what_changes": "the net charge q, by protons", "about": "These values are gathered from the members' own records, and the series may have further members that aren't given here. A pair of members is compared in the methods that have both. The methods disagree on it if two put it in opposite orders, each by more than any stated margin, and it's otherwise too close to tell if one is within that margin. Signs are counted likewise. A percentage is null where the mean size is within the margin. Agreement between methods doesn't show that they're right.", "quantities": [{"quantity": "pKa, with 12 outer waters", "methods_and_checks": ["Single points in def2-TZVPD and SMD water, with any CCSD(T) in a local approximation (DLPNO) and near its basis limit, on B3LYP-D4's structures and vibrations of the lowest forms that a learned potential proposed, at 25 °C. Any CCSD(T) has ωB97M-V's outer waters. All methods share their arrangements, which scatter by about 6 kJ/mol a solute, so small differences between members may be chance. Against 183 pKa values of complexes and oxoacids that were measured, or follow from measured constants, ωB97M-V's values with 12 outer waters were 1.6 powers of ten off on average (26% of their mean size), with a mean error of −0.3. The other methods' average misses were: PBE0-D3(BJ) 2.2, r²SCAN-D4 2.6, CCSD(T) 2.1 (on 81). Between like-charged cases that differ only in the ion or the ligand, the 1548 changes were off by 55% of their measured mean size, and 90% of the 1221 of a power of ten or more had the right sign. Within one oxidation state, the 563 changes were off by 80% of their measured mean size, and 85% of the 362 of a power of ten or more had the right sign. The check of ωB97M-V, whose marks were 2 powers of ten, 50% and 85%, was missed. "], "members": [{"member": "q = +1", "note": "[Fe(C₃H₃O₄)(H₂O)₅]⁺ ⇌ [Fe(C₃H₂O₄)(H₂O)₄] + H₂O + H⁺.", "ωB97M-V": 1.5, "PBE0-D3(BJ)": -0.4, "r²SCAN-D4": -0.5}, {"member": "q = 0", "note": "[Fe(C₃H₂O₄)(H₂O)₄] ⇌ [Fe(C₃H₂O₄)(OH)(H₂O)₃]⁻ + H⁺.", "ωB97M-V": 9.6, "PBE0-D3(BJ)": 8.5, "r²SCAN-D4": 7.5}], "agreement": {"margin": 0.5, "all methods": {"on_each_member's_sign": {"agree": 1, "disagree": 0, "too_close_to_tell": 1}, "on_each_pair's_order": {"agree": 1, "disagree": 0}}, "PBE0-D3(BJ) against ωB97M-V": {"on_each_member's_sign": {"agree": 1, "disagree": 0, "too_close_to_tell": 1}, "on_each_pair's_order": {"agree": 1, "disagree": 0}, "mean_difference": -1.5, "mean_absolute_difference_as_percent_of_the_mean_size": 27.0, "mean_absolute_difference_in_changes_between_members_as_percent_of_their_mean_size": 9.9}, "r²SCAN-D4 against ωB97M-V": {"on_each_member's_sign": {"agree": 1, "disagree": 0, "too_close_to_tell": 1}, "on_each_pair's_order": {"agree": 1, "disagree": 0}, "mean_difference": -2.05, "mean_absolute_difference_as_percent_of_the_mean_size": 36.9, "mean_absolute_difference_in_changes_between_members_as_percent_of_their_mean_size": 1.2}}}, {"quantity": "pKa, with no outer waters", "methods_and_checks": ["Single points in def2-TZVPD and SMD water, with any CCSD(T) in a local approximation (DLPNO) and near its basis limit, on B3LYP-D4's structures and vibrations of the lowest forms that a learned potential proposed, at 25 °C. Each species' form was chosen by ωB97M-V, allowing for outer waters, and so needn't be its lowest without them, or in another method. Against 184 pKa values of complexes and oxoacids that were measured, or follow from measured constants, ωB97M-V's values with no outer waters were 3.7 powers of ten off on average (61% of their mean size), with a mean error of −1.6. The other methods' average misses were: PBE0-D3(BJ) 3.7, r²SCAN-D4 3.6, LC-ωPBE-D3(BJ) 3.8, CCSD(T) 4.3 (on 98). Between like-charged cases that differ only in the ion or the ligand, the 1583 changes were off by 91% of their measured mean size, and 87% of the 1256 of a power of ten or more had the right sign. Within one oxidation state, the 564 changes were off by 118% of their measured mean size, and 85% of the 363 of a power of ten or more had the right sign. The check of ωB97M-V, whose marks were 2 powers of ten, 50% and 85%, was missed. "], "members": [{"member": "q = +1", "note": "[Fe(C₃H₃O₄)(H₂O)₅]⁺ ⇌ [Fe(C₃H₂O₄)(H₂O)₄] + H₂O + H⁺.", "ωB97M-V": 0.0, "PBE0-D3(BJ)": 2.6, "r²SCAN-D4": 1.8, "LC-ωPBE-D3(BJ)": 1.8}, {"member": "q = 0", "note": "[Fe(C₃H₂O₄)(H₂O)₄] ⇌ [Fe(C₃H₂O₄)(OH)(H₂O)₂]⁻ + H₂O + H⁺.", "ωB97M-V": 8.4, "PBE0-D3(BJ)": 10.3, "r²SCAN-D4": 9.2, "LC-ωPBE-D3(BJ)": 10.1}], "agreement": {"margin": 0.5, "all methods": {"on_each_member's_sign": {"agree": 1, "disagree": 0, "too_close_to_tell": 1}, "on_each_pair's_order": {"agree": 1, "disagree": 0}}, "PBE0-D3(BJ) against ωB97M-V": {"on_each_member's_sign": {"agree": 1, "disagree": 0, "too_close_to_tell": 1}, "on_each_pair's_order": {"agree": 1, "disagree": 0}, "mean_difference": 2.25, "mean_absolute_difference_as_percent_of_the_mean_size": 53.6, "mean_absolute_difference_in_changes_between_members_as_percent_of_their_mean_size": 8.3}, "r²SCAN-D4 against ωB97M-V": {"on_each_member's_sign": {"agree": 1, "disagree": 0, "too_close_to_tell": 1}, "on_each_pair's_order": {"agree": 1, "disagree": 0}, "mean_difference": 1.3, "mean_absolute_difference_as_percent_of_the_mean_size": 31.0, "mean_absolute_difference_in_changes_between_members_as_percent_of_their_mean_size": 11.9}, "LC-ωPBE-D3(BJ) against ωB97M-V": {"on_each_member's_sign": {"agree": 1, "disagree": 0, "too_close_to_tell": 1}, "on_each_pair's_order": {"agree": 1, "disagree": 0}, "mean_difference": 1.75, "mean_absolute_difference_as_percent_of_the_mean_size": 41.7, "mean_absolute_difference_in_changes_between_members_as_percent_of_their_mean_size": 1.2}}}]}